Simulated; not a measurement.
{"formula": "Na6PuO6", "space_group": "R-3", "property": "effective masses", "method": {"name": "r²SCAN without spin–orbit coupling or phonons, as the bare bands' conductivity masses, averaged over each edge's carriers at 300 K", "program": "The DFT code and BoltzTraP2 26.3.1"}, "notes": ["A carrier's mass is the harmonic mean over directions.", "The distance to the next band is the least at one k-point, among the states within 0.1 eV of the edge.", "A density-of-states mass is that of one band with both spins which would hold as many carriers.", "The moments are held in their order, which a real crystal may have lost at 300 K. Another order, even of nearly the same energy, can halve or double a heavy mass.", "Values are capped at 50 mₑ. A heavier mass is only rough, and the interpolation's noise can make it far too light.", "In reality an actinide's 5f bands are much changed by spin–orbit coupling and by correlation, which are left out, so the figures for any edge that is made of them are only a rough guide.", "Coordinates of k are in the reciprocal axes of the conventional cell.", "The remaining notes are on the crystal's structure and ground state.", "A partly filled 5f shell has several states in r²SCAN, and a calculation can end in one that is up to 0.1 eV per atom above the lowest, with another gap and another ranking of the magnetic orders.", "r²SCAN puts the filled 5f levels of plutonium too high and the empty ones too low, so the real gap may be much wider than r²SCAN's, as it was by 1.5 to 2 eV in our tests of three dioxides.", "The ground state's two gaps alone don't show whether spin–orbit coupling has inverted the bands.", "With spin–orbit coupling a gap in r²SCAN is usually too narrow, unless the bands are inverted, so it needn't be nearer the real one than the gap without.", "r²SCAN can choose the wrong magnetic order, or give one to a crystal that really has none."], "caution": "Some of these results are doubtful; see the notes after them.", "values": {"electron_mass_mₑ": 20, "electron_masses_by_direction_mₑ": {"in the ab plane": 18, "along c": 29}, "electron_density_of_states_mass_mₑ": 17, "effective_density_of_conduction_states_at_300_K_per_cm3": 1.8e+21, "conduction_bottom_at": "Γ", "distance_to_the_next_conduction_band_of_its_spin_eV": 0.0, "distance_to_the_conduction_bottom_of_the_other_spin_eV": 0.63, "hole_mass_mₑ": "over 50", "hole_masses_by_direction_mₑ": {"in the ab plane": "over 50", "along c": "over 50"}, "hole_density_of_states_mass_mₑ": 19, "effective_density_of_valence_states_at_300_K_per_cm3": 2.1e+21, "valence_top_at": "zone-boundary point k = (0, 1, 0.5)", "distance_to_the_next_valence_band_of_its_spin_eV": 0.81, "distance_to_the_valence_top_of_the_other_spin_eV": 1.33}, "structure": {"cell": {"a": 9.026, "c": 7.622}, "sites": [["Na", "18f", 0.0441, 0.2611, 0.6696], ["Pu", "3a", 0, 0, 0], ["O", "18f", 0.0474, 0.2068, 0.1608]], "relaxed_in": "r²SCAN", "starting_structure": "a guess, made by putting other elements into another crystal's structure, and relaxing or resizing it with learned potentials"}, "ground_state": {"method": "r²SCAN", "program": "dft", "energy_above_hull_meV_per_atom": 7, "magnetic_order": "ferromagnetic", "kind_of_order_is_decided_in_this_method": false}, "notes_on_the_results": {"notes": ["Spin–orbit coupling, which is left out, takes much of r²SCAN's gap, so the real masses may be far from these, and even several times lighter.", "Two bands of one spin meet at the conduction bottom, to within 5 meV.", "Holes, whose edge lies at the zone-boundary point k = (0, 1, 0.5): 210 mₑ in the ab plane and 85 along c, with a harmonic mean of 140. Their density-of-states mass, that of one band with both spins which would hold as many carriers as all their valleys do, is 18.8 mₑ. At the edge's own wavevector, the next band of its spin lies 0.92 eV lower. Among the states within 0.1 eV of the edge, that vertical distance falls to about 0.81 eV. The other spin's edge lies about 1.33 eV lower.", "HSE06 puts the conduction bottom at zone-boundary point k = (0.5, 0, 0.5), so the electrons' masses may differ from these.", "The gap of these bands, 0.93 eV, is well under HSE06's, 2.70, so their edges may be other states than the real ones, or have other shapes.", "The remaining notes are on the crystal's structure and ground state.", "The ground state's moments on plutonium are the spins alone, without the orbital moments that spin–orbit coupling brings. The real moments on plutonium, and their order, may be quite different, or they may vanish.", "The magnetic order is undecided, since the lowest states are too close to rank with confidence.", "The gap depends on the order: in r²SCAN and on the same k-points, another state, with opposed spins and no net moment, has a gap that is 0.06 eV wider."], "on_the_method": {"known_error": "We have no test on magnets or on bands as narrow as its electrons' and holes', whose masses depend strongly on the functional, and whose real carriers often hop as small polarons."}}, "run_times": {"this_property": ["r²SCAN single point with band energies, 4 runs (13 atoms, 256 k-points, spin-polarised): from 28 s (bands at 83 k-points) to 55 s (bands at 320 k-points) on 16 vCPUs (Intel Xeon), summing to 2.6 min.", "BoltzTraP2, band interpolation and Boltzmann transport (13 atoms, 4 bands, 103 irreducible k-points): 4 s on 4 vCPUs (AMD EPYC).", "Together these used 42 vCPU-minutes."]}}